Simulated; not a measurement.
{"formula": "BaSc(BO3)2", "space_group": "C2/c", "property": "a calculation that gave no result", "of": {"calculation": "a fit to the energies of spin orders", "settings": {"transition": "Curie"}}, "method": {"name": "a fit to the energies of spin orders, for the crystal as relaxed in r²SCAN", "program": "The DFT code for the ground state"}, "notes": ["The remaining notes are on the crystal's structure and ground state.", "By the formula's charges, its anions' p bands have holes, which r²SCAN tends to spread too far. A real crystal would probably trap those, on single anions or between two, and so have a wider gap.", "r²SCAN can choose the wrong magnetic order, or give one to a crystal that really has none."], "structure": {"cell": {"a": 8.556, "b": 9.672, "c": 6.824, "beta": 108.71}, "sites": [["Ba", "4e", 0, 0.1201, 0.25], ["Sc", "4e", 0, 0.6875, 0.25], ["B", "8f", 0.2108, 0.4109, 0.2061], ["O", "8f", 0.0971, 0.3289, 0.0693], ["O", "8f", 0.1389, 0.1421, 0.6819], ["O", "8f", 0.1789, 0.4527, 0.7274]], "relaxed_in": "r²SCAN", "starting_structure": "a calculated one from the Alexandria database"}, "ground_state": {"method": "r²SCAN", "program": "dft", "energy_above_hull_meV_per_atom": 110, "magnetic_order": "ferromagnetic", "kind_of_order_is_decided_in_this_method": false}, "notes_on_the_results": {"notes": ["The calculation in r²SCAN gave no ordering temperature. The couplings were to be fitted to the energies of collinear orders. 11 runs were made, in cells of up to 20 atoms, of which 9 are left out, for moments that changed their sizes or directions. The k-meshes have 84 points. That leaves too few to fix the couplings, so there are no values. Spins that turn over or change size with their order don't follow a Heisenberg model."]}, "run_times": {"this_calculation": ["r²SCAN single point, 11 runs (20 atoms, 84 k-points, spin-polarised): 11 to 39 s each on 16 vCPUs, summing to 3.6 min."]}}